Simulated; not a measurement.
{"formula": "SrCu2O3", "space_group": "Cmmm", "property": "pair of antisites", "of": {"defect": "Cu and Sr on each other's sites", "ends_as": "another defect, in which an exchanged atom lies far from the site that it was given", "charge": 0}, "method": {"name": "r²SCAN supercell, relaxed in a fixed cell", "program": "dft", "known_error": "It wasn't checked against measurement; in seven tests a larger cell changed it by up to 0.34 eV, and may change it by more where the two atoms aren't neighbours or leave their sites."}, "notes": ["Two nearby atoms of unlike elements, from among Cu and Sr, were exchanged in an antiferromagnetic supercell of 96 atoms that repeats every 10.8 Å, and all atoms were relaxed in the fixed cell.", "Only the neutral defect was calculated, though in a crystal with a gap a charged one may cost less.", "The remaining notes are on the crystal's structure and ground state.", "The measured crystal that matches it was made under high pressure, and may be only metastable at normal pressure.", "r²SCAN can choose the wrong magnetic order, or give one to a crystal that really has none."], "caution": "Some of these results are doubtful; see the notes after them.", "values": {"energy_to_exchange_two_nearby_atoms_eV": 2.66}, "structure": {"cell": {"a": 3.92, "b": 11.526, "c": 3.504}, "sites": [["Sr", "2a", 0, 0, 0], ["Cu", "4j", 0, 0.3347, 0.5], ["O", "2c", 0.5, 0, 0.5], ["O", "4j", 0, 0.1703, 0.5]], "relaxed_in": "r²SCAN", "starting_structure": "a measured one from the Crystallography Open Database"}, "ground_state": {"method": "r²SCAN", "program": "dft", "energy_above_hull_meV_per_atom": 8, "magnetic_order": "antiferromagnetic"}, "notes_on_the_results": {"notes": ["The pair is Cu–Sr (3.25 Å), whose exchange takes 2.66 eV.", "The exchanged Sr ends 1.2 Å and the exchanged Cu ends 1.1 Å from the site that it was given, so the energy is that of what the swap turns into, and not of a plain pair of antisites. The distances that shorten by 0.4 Å or more, to under 3.6 Å, are 1 Cu–Sr from 3.50 to 2.75 Å, 2 Cu–Cu from 3.25 to 2.48 Å, 4 Cu–O from 2.63 to 2.02 Å, 1 Cu–Sr from 3.92 to 3.36 Å, 1 O–Sr from 4.01 to 2.82 Å, 1 Cu–Sr from 4.46 to 3.55 Å and 8 more, which may include new bonds. Besides, 1 Cu and 1 Sr move by 1.1 to 1.2 Å.", "The exchanged atoms' moments: Cu +0.5 μB, against +0.5 on its own site. Each is counted in a sphere whose size follows the atom's shortest bond, so part of a change can come from that. The crystal's gap in r²SCAN is 1.02 eV, and the swap leaves 1.0 empty states in it, about 0.7 eV above the valence band.", "A learned potential (PET-OMat) gave DFT its first guess, and found no other low minimum by pushing the atoms around this pair, leaving aside any in which it goes back.", "The remaining notes are on the crystal's structure and ground state.", "Without a U, the gap in r²SCAN of a compound with moments on an open d shell can be several times too narrow."]}, "run_times": {"this_property": ["The learned potential PET-OMat, relaxations of a supercell with an antisite pair (96 atoms, 1 defect position): 83 s on 16 vCPUs (AMD EPYC).", "r²SCAN relaxation in a fixed cell, 2 runs (96 atoms, 9 k-points, spin-polarised, 5 steps): 3.2 to 3.3 min each on 16 vCPUs (AMD EPYC).", "r²SCAN single point, 2 runs (96 atoms, spin-polarised): 2.0 min (9 k-points) and 2.6 min (12 k-points) on 16 vCPUs (AMD EPYC).", "r²SCAN single point, 2 runs (12 atoms, spin-polarised): 10 s (72 k-points) and 12 s (96 k-points) on 4 vCPUs (AMD EPYC).", "Together these used 3.3 vCPU-hours.", "Its runs, timed or not, include those on the perfect crystal."]}}